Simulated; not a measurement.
{"formula": "SrWON2", "space_group": "P1", "property": "point defect", "of": {"defect": "Sr vacancy", "site": ["Sr", "1a", 0.4874, 0.5349, 0.4836]}, "method": {"name": "HSE06 supercell at one k-point, with the atoms held where r²SCAN left them after a search in PBEsol, and corrected for its size", "program": "VASP 6.6.1, with our DFT code for the band gap and the permittivities, and pydefect 0.10.1 for the correction"}, "notes": ["Only the nearest neighbours are listed, so longer bonds may be left out."], "caution": "Some of these results are doubtful; see the notes after them.", "values": {"host_band_gap_eV": 1.41, "stable_charges": null, "transition_levels": [{"charges": "+4/+2", "above_valence_band_eV": null, "below_conduction_band_eV": null}, {"charges": "+2/-2", "above_valence_band_eV": null, "below_conduction_band_eV": null}]}, "structure": {"cell": {"a": 5.613, "b": 5.664, "c": 9.802, "alpha": 74.53, "beta": 73.71, "gamma": 60.72}, "sites": [["Sr", "1a", 0, 0, 0], ["Sr", "1a", 0.2345, 0.2729, 0.2445], ["Sr", "1a", 0.4874, 0.5349, 0.4836], ["Sr", "1a", 0.7432, 0.7678, 0.7451], ["W", "1a", 0.1028, 0.1576, 0.6115], ["W", "1a", 0.386, 0.3946, 0.8575], ["W", "1a", 0.6352, 0.6164, 0.1075], ["W", "1a", 0.8409, 0.9211, 0.3731], ["O", "1a", 0.2469, 0.7507, 0.2658], ["O", "1a", 0.2693, 0.1867, 0.7797], ["O", "1a", 0.4949, 0.0039, 0.036], ["O", "1a", 0.773, 0.7159, 0.2675], ["N", "1a", 0.0091, 0.5044, 0.5214], ["N", "1a", 0.2609, 0.7146, 0.7431], ["N", "1a", 0.4762, 0.5272, 0.0013], ["N", "1a", 0.5114, 1.0057, 0.5053], ["N", "1a", 0.7396, 0.2472, 0.2466], ["N", "1a", 0.7596, 0.2258, 0.7665], ["N", "1a", 0.9836, 0.507, 1.0007], ["N", "1a", 0.9972, 0.029, 0.4967]], "relaxed_in": "r²SCAN", "starting_structure": "a calculated one from the Open Quantum Materials Database"}, "ground_state": {"method": "r²SCAN", "program": "our DFT code", "energy_above_hull_meV_per_atom": 0, "magnetic_order": "none"}, "notes_on_the_results": {"notes": ["Charges from +4 to −2 were calculated, in a supercell of 60 atoms whose images lie 9.7 Å apart. There, at one mean-value k-point, away from Γ, VASP relaxed 76 defect structures with PBEsol, and then, with r²SCAN, the best at each charge that the defect held. A relaxation stops, often at its first step in the second functional, once it is predicted to gain under 4 meV more in the first or 8 meV in the second, and that gain is counted. One that runs out of steps may have up to 50 meV left. The size correction (after Kumagai and Oba) uses a static permittivity of 26 to 74 by axis. Of three sites it is on the one that is lowest at a charge of −2, by 0.00 and 0.11 eV in PBEsol. Its other charges were started only there, and on another site its levels may differ. Of the four sites that Sr has, only three were calculated.", "VASP then ran HSE06 on six of the defect's structures and on the perfect cell, with the atoms held. Those are the states that were stable in r²SCAN or might become so, and the hybrid hasn't tested any other charge. The valence-band top is the perfect cell's highest level, moved by r²SCAN's step from its k-point to the true top, and the gap of 1.4 eV is HSE06's by our DFT code. These values leave out spin–orbit coupling, which narrows the ground state's gap by 0.02 eV.", "As the Fermi level rises through the gap, the defect's charge seems to go from +4 to +2, then −2. (+4/+2) isn't settled, and came out 0.65 eV above the valence-band top and 0.76 eV below the conduction-band bottom. It takes more than one electron at once (negative U), and there the charge +3 lies 0.17 eV higher. (+2/−2) isn't settled: at a charge of +1, the search for a trapped electron found only one that has at most a quarter of its orbital on any one atom, and whose depth this method can't give. Such a carrier can still be a small polaron that one atom shares with its neighbours. By r²SCAN or r²SCAN+rVV10, with the self-interaction taken out, most that we examined had over two thirds of their orbital on seven atoms. Whatever that state's energy, the charges +2 and 0 cross 1.24 eV above the valence-band top and 0.17 eV below the conduction-band bottom. The charge of +2 may not be stable at all, since the state at a charge of −1 may lie lower. The charge of −2 may not be stable at all, since the state at a charge of +1 may lie lower.", "Counting from the valence-band top, the study from r²SCAN's energies, in the same gap, has (+4/+2) at 0.62 eV; (+2/−2) unsettled at 0.86 eV.", "At a charge of −2, its 2 nearest O (at first 2.55 to 2.58 Å away) move about 0.15 Å outwards, and its 8 nearest N (at first 2.69 to 2.97 Å away) move about 0.05 Å outwards. At a charge of +2, one N atom nearby moves 1.4 Å, and then has 1 N at 1.22 Å. At a charge of +4, one N atom nearby moves 1.4 Å, and then has 1 N at 1.29 Å, while one other N atom moves 1.4 Å towards the site, and 3 atoms have between them formed 2 N–N bonds of 1.30 Å.", "At a charge of +3, HSE06 leaves a force of 1.7 eV/Å, net of any in the perfect cell, on an atom of a localised state that misses being stable by 0.17 eV, so that state might gain up to some tenths of an eV by relaxing.", "At a charge of +2 at least one starting structure didn't settle, or rearranged the whole cell, and is left out. At a charge of 0 or above, the vacancy's holes can bond the anions around it in many ways. So further starting structures brought those anions together, or moved one towards the empty site. The most promising new structures, if any, were also relaxed in r²SCAN, and count where it finds them clearly lower. A still lower one isn't ruled out.", "These further numbers aren't settled. By HSE06's own states, at +4, +3, +2, 0, −1 and −2, (−1/−2) lies 1.70 eV inside the valence band, and (+2/−2) lies 0.46 eV below the conduction-band bottom.", "The remaining notes are on the crystal's structure and ground state.", "At its size, the gap in r²SCAN is typically 20 to 40% too narrow, by our tests, and can be under half the real one."], "on_the_method": {"known_error": "This sort of defect wasn't checked systematically, but donors' levels deeper than 0.1 eV were 0.3 eV from measured ones on average, and anion vacancies' 0.5 eV."}}, "run_times": {"this_property": ["Our DFT code, r²SCAN single point (20 atoms, 32 k-points): 16 s on 4 vCPUs (AMD EPYC).", "Our DFT code, HSE06 single point with band energies (20 atoms, 75 k-points, bands at 1 k-point): 3.2 min on 32 vCPUs (AMD EPYC).", "Our DFT code, r²SCAN single point with band energies (20 atoms, 75 k-points, bands at 4 k-points): 12 s on 16 vCPUs (AMD EPYC).", "Our DFT code, r²SCAN DFPT Γ-point phonons, permittivity and Born charges with their ground state (20 atoms, 108 k-points, further k-points of its own for the field's response): 4.7 min on 16 vCPUs (AMD EPYC).", "pydefect, finite-size charge corrections, 59 runs: 2 to 4 s each on 4 vCPUs, summing to 2.3 min.", "Its runs, timed or not, include those on the perfect crystal, and the semilocal search for the defect's structures."]}}